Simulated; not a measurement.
{"formula": "Rb2GeTeSe2", "space_group": "C2/m", "property": "orbital make-up of the electronic states", "method": {"name": "r²SCAN+rVV10, with Löwdin's projections of the states", "program": "our DFT code", "known_error": "In our tests on 61 crystals, our DFT code and VASP agreed within 0.05 eV on a centre and 1 point on a share nine times in ten, but another choice of orbitals often changes a share by 10 to 60% of itself, and typically moves a centre by 0.1 eV, or by 0.3 for an early metal's d and 0.7 for a metal's p."}, "notes": ["Our DFT code projects the states on free atoms' orbitals, made orthogonal by Löwdin's method, and our own script averages over energy, so counts and shares are approximate.", "A shell's centre is the mean energy of the middle 80% of its filled states, over all its element's atoms, and its marks are the means around their 10% and 90% points. Its count includes its share of the bonds, so a formally empty shell has one too.", "Energies are from the valence-band top, and states are counted down to −17 eV. A shell may have gaps between its marks, so its centre is a mean and needn't be a level. Weight in a distant band can pull a mark far out, and the centre too.", "The shares of the highest filled and the lowest empty state are means over any states that are degenerate with them. Those within 0.3 eV can differ, since a flatter band nearby can outweigh that state.", "The rest of the states lies in shells that aren't named, such as most elements' outer s, or in no orbital, as between the atoms. Most metals' empty p shells aren't projected on, so their neighbours' counts and shares take in part of that weight.", "These states are calculated without spin–orbit coupling, which would split Rb 4p, Se 4p and Te 5p.", "The remaining notes are on the crystal's structure and ground state.", "The gap in r²SCAN+rVV10 is typically 20 to 30% too narrow, by our tests."], "structure": {"cell": {"a": 13.995, "b": 7.244, "c": 10.255, "beta": 124.62}, "sites": [["Rb", "4i", 0.08, 0, 0.3658], ["Rb", "4i", 0.2823, 0, 0.1549], ["Ge", "4i", 0.3823, 0, 0.8158], ["Te", "4i", 0.3995, 0, 0.5836], ["Se", "4g", 0, 0.2515, 0], ["Se", "4i", 0.2013, 0, 0.7697]], "relaxed_in": "r²SCAN+rVV10", "starting_structure": "a calculated one from the Open Quantum Materials Database"}, "values": {"filled_shells": {"Rb 4p": {"electrons_per_atom": 6.0, "centre_eV": -10.67, "lower_mark_eV": -10.9, "upper_mark_eV": -10.4}, "Ge 4s": {"electrons_per_atom": 1.3, "centre_eV": -9.22, "lower_mark_eV": -14.0, "upper_mark_eV": -6.6}, "Ge 4p": {"electrons_per_atom": 2.3, "centre_eV": null, "lower_mark_eV": null, "upper_mark_eV": -2.3}, "Te 5s": {"electrons_per_atom": 1.8, "centre_eV": -9.76, "lower_mark_eV": -11.0, "upper_mark_eV": -6.2}, "Te 5p": {"electrons_per_atom": 4.7, "centre_eV": -0.99, "lower_mark_eV": -3.5, "upper_mark_eV": -0.3}, "Se 4p": {"electrons_per_atom": 4.7, "centre_eV": -1.87, "lower_mark_eV": -4.9, "upper_mark_eV": -0.5}}, "shares_within_0.3_eV_of_the_valence_band_top_percent": {"Te 5p": 73, "Se 4p": 23, "Ge 4p": 1, "the rest": 3}, "shares_within_0.3_eV_of_the_conduction_band_bottom_percent": {"Se 4p": 36, "Ge 4s": 27, "Te 5p": 14, "Ge 4p": 9, "the rest": 14}, "shares_of_the_highest_filled_state_percent": {"Te 5p": 86, "Se 4p": 12, "the rest": 1}, "shares_of_the_lowest_empty_state_percent": {"Se 4p": 34, "Ge 4s": 27, "Te 5p": 11, "Ge 4p": 9, "the rest": 18}}, "ground_state": {"method": "r²SCAN+rVV10", "program": "our DFT code", "energy_above_hull_meV_per_atom": 5, "magnetic_order": "none"}, "notes_on_the_results": {"notes": ["Part of Ge 4p lies far down, among the s bands, which pull its lower mark down to −12.4 eV, and can pull its centre too, which comes out at −5.01 eV, so neither is given as a value.", "The highest energy at which Rb 4p holds most of the states is −10.49 eV, and the next band begins 0.10 eV above that."]}, "run_times": {"this_property": ["Our DFT code, r²SCAN+rVV10 single point with density of states (12 atoms, 4×4×4 k-mesh, 9×9×9 k-mesh for the density of states): 2.5 min on 16 vCPUs (Intel Xeon)."]}}